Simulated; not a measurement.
{"fragment": "SiHBr2", "formula": "SiHBr2", "face": "ZrSi₂(021)", "about": "Part of a network of reactions for the thermal atomic layer deposition of ZrSi2 on itself. The slab was cut from the crystal at rev-vdW-DF2's lattice (a = 3.698, b = 14.789, c = 3.674 Å), and is 8.9 Å thick, with its lowest 56% of atoms held and Si outermost. In rev-vdW-DF2 it had the lowest surface energy, by only 2.8%, of 36 endings of 9 low-index faces that aren't polar, each in its smallest cell, at chemical potentials midway between those of the film's equilibria with its two neighbouring solids. In rev-vdW-DF2's tests of this slab with Cl, CO and an adatom, a finer k-mesh than the energies' moved an energy of adsorption by up to 0.02 eV (1.3%), a wider cell (where the site was the same) by 0.03 eV (2.3%), and more held layers by 0.10 eV (7.1%), where the percentages are of those energies' mean size. By rev-vdW-DF2's static energies this ending would take up more Si even at the film's Si-poor limit, so a lone fragment here binds to a face that would probably be partly covered.", "method": "Plane-wave PAW DFT. rev-vdW-DF2 made the structures and vibrations, from starts that learned potentials proposed, and r²SCAN+rVV10, optB88-vdW and RPBE are single points on those structures. optB88-vdW is close kin to rev-vdW-DF2, so their agreement shows little, and RPBE has no dispersion, so it binds large fragments too weakly. A star marks what is adsorbed. Each fragment is alone in its cell on a clean face, where a film that grows is crowded and rough. Energies are electronic, with no zero-point energy unless they say so. The slab is Zr18Si36, with its lowest 30 atoms held, in a cell of 0.92 nm² by 25 Å, with a dipole correction. Its k-mesh is 2×2 shifted for structures and 3×3 for energies, which are extrapolated from a Gaussian smearing of 0.2 eV. Each energy had a search for lower electronic states. rev-vdW-DF2's also tested for a magnet, and the other methods have spin only where it found one. Free molecules and solids were relaxed in rev-vdW-DF2 too, in cells and meshes of their own, and each method has one cutoff for them and the slab. Atoms count as bonded within 1.22 times the sum of their covalent radii plus 0.1 Å, and hollows of different stacking aren't told apart. Wavenumbers are with the slab held still, so by the reduced mass the stretch of a bond to one of its atoms is too low, by up to about half where that atom is much the lighter.", "search": "The learned potential PET-MAD relaxed 112 starts, which were made by docking it at random sites. It then tried 64 changes to the lowest. Another learned potential relaxed 144 more starts. DFT relaxed 5 of the proposed structures.", "known_errors": ["Against 9 binding energies of H, O and small molecules on Ru, Rh and Ir, derived from measurements, the mean absolute error was 0.33 eV (29% of the mean size) in rev-vdW-DF2, 0.49 (43%) in r²SCAN+rVV10, 0.33 (29%) in optB88-vdW and 0.29 (25%) in RPBE. In rev-vdW-DF2, all of them were too strong. RPBE's error is mostly that of NH₃ and two alkanes, which it binds too weakly or not at all. In rev-vdW-DF2, 7 differences between them of over 0.2 eV (0.61 on average) were 25% off, and 100% had the right sign. So rev-vdW-DF2 missed our pass mark (0.2 eV and 25%, with differences under 50% off and 85% right in sign). Trends between faces are barely tested. No measured case had a halogen, a precursor or a large ligand, or was on Mo or a compound.", "A random 75 early fragments were searched again, about three times as hard and from another seed. In rev-vdW-DF2 that found a state over 0.1 eV lower (3% of a mean formation energy) in 6 of them, by at most 0.8 eV. The larger ones among them had had about 50 to 65 starts on PET-MAD, where later ones have 112."], "first_starts_that_became_something_else_on_PET-MAD": {"SiHBr* + Br*": 24, "SiH* + 2 Br*": 1, "SiBr2* + H*": 1}, "formation_energy_eV": {"reaction": "2 HBr(g) + SiH4(g) → SiHBr2* + 2.5 H2(g)", "rev-vdW-DF2": -2.75, "r²SCAN+rVV10": -2.88, "optB88-vdW": -2.79, "RPBE": -1.82, "range": "1.06 eV, 41% of their mean size (0.13 eV without RPBE)", "signs": "agree"}, "in_rev-vdW-DF2": {"bonded": "Si to 1 Si and 1 Zr; H to 1 Zr", "bonds_to_the_slab_Å": {"Si2–Si(s)": [2.31], "Si2–Zr(s)": [2.98], "H3–Zr(s)": [2.15]}, "own_bonds_Å": {"Br1–Si2": 2.23, "Si2–H3": 1.56, "Si2–Br4": 2.23}, "bader_charge_e": -0.41, "bader_charges_e": {"Br1": -0.64, "Si2": 1.53, "H3": -0.66, "Br4": -0.64}, "work_function_eV": {"clean": 4.95, "with_it": 4.95}, "d_band_centre_of_the_bonded_atoms_when_clean_eV": 1.3, "largest_move_of_a_slab_atom_Å": 0.2, "wavenumbers_cm-1": "25 35 36 72 74 144 252 426 432 612 1059 1738", "poses_and_their_eV_above_it_on_the_structures_mesh": [["Si to 1 Si and 1 Zr; H to 1 Zr", 0.0], ["Si to 1 Si; Br to 1 Zr", 0.05], ["Si to 1 Si; Br to 1 Zr", 0.13]], "structure_Å": "Br1 0.00 0.00 2.73; Si2 0.85 1.61 1.44; H3 -0.41 2.46 1.08; Br4 2.02 3.00 2.73; Zr(s) -0.50 2.51 -1.07; Si(s) 1.86 0.93 -0.54"}, "run_times": ["a search for a fragment's poses with the learned potential PET-MAD (58 atoms): 255 s on 16 vCPUs (AMD EPYC).", "relaxations with a learned potential, and not DFT (58 atoms): 16 s on one shared H100.", "rev-vdW-DF2 relaxation of a slab, 6 runs (54 to 58 atoms): 18 to 86 s each on 16 vCPUs (AMD EPYC, Intel Xeon).", "rev-vdW-DF2 single point on a slab, with a search for lower electronic states, 4 runs (54 to 58 atoms): 11 to 126 s each on 16 vCPUs (AMD EPYC).", "r²SCAN+rVV10 single point on a slab, with a search for lower electronic states, 2 runs (54 to 58 atoms): 61 to 105 s each on 16 vCPUs (AMD EPYC, Intel Xeon).", "optB88-vdW single point on a slab, with a search for lower electronic states, 2 runs (54 to 58 atoms): 24 to 50 s each on 16 vCPUs (Intel Xeon).", "RPBE single point on a slab, with a search for lower electronic states, 2 runs (54 to 58 atoms): 16 to 25 s each on 16 vCPUs (AMD EPYC, Intel Xeon).", "rev-vdW-DF2 force constants of an adsorbate by finite differences in the DFT code (58 atoms): 180 s on 16 vCPUs (Intel Xeon)."]}